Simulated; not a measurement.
{"formula": "SrBe2N2", "space_group": "I4/mcm", "property": "point defect", "of": {"defect": "interstitial Sr"}, "method": {"name": "HSE06 supercell at one k-point, with the atoms held where r²SCAN left them after a search in PBEsol, and corrected for its size", "program": "VASP 6.6.1, with our DFT code for the band gap and the permittivities, and pydefect 0.10.1 for the correction"}, "notes": ["Charges from +2 to −2 were calculated, in a supercell of 80 atoms whose images lie 10.9 Å apart. There, at one mean-value k-point, away from Γ, VASP relaxed twelve defect structures with PBEsol, and then, with r²SCAN, the best at each charge that the defect held. A relaxation stops, often at its first step in the second functional, once it is predicted to gain under 4 meV more in the first or 8 meV in the second, and that gain is counted. One that runs out of steps may have up to 50 meV left. The size correction (after Kumagai and Oba) uses a static permittivity of 10.3 to 15.2 by axis.", "Each charge's spin was chosen at a k-point that splits degenerate levels, and in PBEsol unless another came close there, so a higher one may be the true one. Only its likeliest places were calculated, so a lower one may have been missed. Only the nearest neighbours are listed, so longer bonds may be left out.", "The remaining notes are on the crystal's structure and ground state.", "The gap in r²SCAN is typically 20 to 30% too narrow, by our tests."], "caution": "Some of these results are doubtful; see the notes after them.", "structure": {"cell": {"a": 5.598, "c": 7.564}, "sites": [["Sr", "4a", 0, 0, 0.25], ["Be", "8h", 0.127, 0.627, 0], ["N", "8h", 0.3321, 0.8321, 0]], "relaxed_in": "r²SCAN", "starting_structure": "a measured one from the Crystallography Open Database"}, "values": {"host_band_gap_eV": 3.06, "stable_charges": [2, 1, 0], "transition_levels": [{"charges": "+2/+1", "above_valence_band_eV": 2.49, "below_conduction_band_eV": 0.58}, {"charges": "+1/0", "above_valence_band_eV": 2.89, "below_conduction_band_eV": 0.17}]}, "ground_state": {"method": "r²SCAN", "program": "our DFT code", "energy_above_hull_meV_per_atom": 0, "magnetic_order": "none"}, "notes_on_the_results": {"notes": ["VASP then ran HSE06 on four of the defect's structures and on the perfect cell, with the atoms held. Those are the states that were stable in r²SCAN or might become so, and the hybrid hasn't tested any other charge. The valence-band top is the perfect cell's highest level, moved by r²SCAN's step from its k-point to the true top, and the gap of 3.1 eV is HSE06's by our DFT code.", "As the Fermi level rises through the gap, the defect's charge goes from +2 to +1, then 0. (+2/+1) lies 2.49 eV above the valence-band top and 0.58 eV below the conduction-band bottom. (+1/0) lies 2.89 eV above the valence-band top and 0.17 eV below the conduction-band bottom. No negative state was found to be stable in the gap (though the crossing (0/−1) lies only 0.16 eV inside the conduction band).", "Counting from the valence-band top, the study from r²SCAN's energies, in the same gap, has (+2/+1) at 2.50 eV; (+1/0) at 2.95 eV.", "At a charge of +2, it has 4 Be at 2.47 Å, 4 N at 2.49 Å and 4 Sr at 3.02 Å. At a charge of +1, with one unpaired electron, it has 4 Be at 2.44 to 2.58 Å, 4 N at 2.49 to 2.61 Å and 4 Sr at 2.89 to 3.17 Å. At a charge of 0, with two unpaired electrons and 34% of the atoms' spin on two Sr, it has 6 Be at 2.44 to 3.27 Å, 4 N at 2.52 to 2.62 Å and 4 Sr at 2.81 to 3.28 Å.", "In r²SCAN another spin lay about as low at a charge of 0. The hybrid wasn't run with that spin, so such a charge may be more stable than it seems here.", "HSE06 often makes so wide a gap too narrow, by a few tenths of an eV or, in the widest, by over 2 eV, so levels may lie further from one edge or both than is given, and one just inside the true gap may be missed."], "on_the_method": {"known_error": "This sort of defect wasn't checked systematically, but donors' levels deeper than 0.1 eV were 0.3 eV from measured ones on average, and anion vacancies' 0.5 eV."}}, "run_times": {"this_property": ["Our DFT code, r²SCAN single point (10 atoms, 75 k-points): 5 s on 4 vCPUs (Intel Xeon 6975P-C).", "Our DFT code, HSE06 single point with band energies (10 atoms, 75 k-points, bands at 6 k-points): 44 s on 16 vCPUs (AMD EPYC).", "Our DFT code, r²SCAN single point with band energies (10 atoms, 6×6×6 k-mesh, bands at 4 k-points): 7 s on 4 vCPUs (Intel Xeon 6975P-C).", "Our DFT code, r²SCAN DFPT Γ-point phonons, permittivity and Born charges with their ground state (10 atoms, 5×5×5 k-mesh, further k-points of its own for the field's response): 14 s on 16 vCPUs (AMD EPYC).", "pydefect, finite-size charge corrections, 16 runs: 2 to 3 s each on 4 vCPUs, summing to 35 s.", "Its runs, timed or not, include those on the perfect crystal, and the semilocal search for the defect's structures."]}}